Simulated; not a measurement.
{"material": "amorphous Hf₅₇Al₄₃ oxynitride with 50% N", "nominal_atomic_percent": {"Al": 17.71, "Hf": 23.48, "N": 29.41, "O": 29.41}, "how_its_cells_were_made": "The learned potential PET-MAD-S 1.6 cooled 6 melts of about 102 atoms (starting temperature 4000 to 4500 K) at 88 to 99 K/ps, with its pressure corrected to DFT's, to 45% of their starting temperature, and then to 300 K in a few ps. VASP, in r²SCAN+rVV10 without spin, then relaxed each glass's atoms and volume at 0 K. Springs kept the hot anions from pairing. So fast a quench leaves more disorder than a real glass has, and the composition may really crystallise or unmix.", "cell": "Number 2 of 6. One cell's values scatter about the glass's.", "atoms_in_the_cell": {"Al": 18, "Hf": 24, "N": 30, "O": 30}, "structure": {"method": "A learned potential's quench, last relaxed in r²SCAN+rVV10 by our DFT code.", "cubic_cell_side_angstrom": 10.751, "positions_angstrom": {"Al": [[1.99, 6.67, 6.91], [9.03, 2.44, 3.86], [7.5, 5.39, 7.59], [8.36, 0.39, 6.28], [7.37, 6.6, 1.74], [9.53, 2.59, 8.68], [10.02, 3.95, 6.11], [4.88, 0.93, 8.72], [6.21, 0.88, 4.77], [3.1, 9.81, 9.26], [3.83, 1.35, 0.8], [6.0, 9.64, 7.51], [1.36, 6.01, 2.09], [7.26, 2.6, 6.97], [3.77, 1.55, 3.79], [5.92, 6.25, 10.13], [7.94, 8.02, 8.69], [0.63, 4.03, 0.32]], "Hf": [[1.98, 3.73, 5.76], [0.89, 0.21, 0.2], [2.69, 6.81, 10.26], [3.08, 9.73, 5.96], [1.51, 1.9, 8.3], [10.37, 8.03, 0.11], [5.81, 9.43, 0.17], [0.53, 0.71, 5.5], [9.67, 5.71, 3.43], [10.45, 5.46, 8.39], [6.58, 3.96, 4.03], [10.47, 8.27, 5.18], [4.76, 4.2, 7.36], [5.09, 9.4, 3.14], [8.31, 0.29, 9.75], [6.56, 1.53, 1.95], [3.94, 4.41, 1.57], [0.14, 9.71, 8.11], [8.33, 9.31, 2.24], [3.92, 6.51, 4.28], [7.38, 7.25, 5.05], [1.57, 9.0, 2.75], [1.19, 1.9, 2.69], [6.58, 3.5, 10.07]], "N": [[6.03, 5.13, 8.72], [2.23, 4.95, 0.56], [4.84, 10.73, 1.51], [8.67, 3.95, 7.44], [5.44, 2.22, 3.66], [5.24, 2.74, 0.63], [2.17, 2.06, 4.55], [9.23, 9.12, 9.34], [1.33, 9.68, 4.65], [4.21, 10.02, 7.71], [0.77, 5.22, 6.64], [10.1, 3.91, 4.32], [6.48, 8.31, 1.86], [0.48, 7.2, 3.53], [7.68, 10.74, 0.87], [5.75, 2.51, 8.34], [7.62, 5.91, 3.45], [6.38, 10.5, 9.16], [7.92, 1.9, 5.27], [10.56, 0.91, 9.22], [3.18, 0.94, 9.8], [1.98, 0.2, 1.97], [8.99, 7.43, 1.4], [1.73, 0.17, 7.17], [0.13, 3.74, 9.32], [0.34, 2.5, 6.69], [9.85, 10.15, 6.28], [1.39, 9.31, 9.77], [7.8, 2.98, 2.63], [4.34, 10.71, 4.65]], "O": [[3.4, 8.18, 3.05], [4.46, 6.07, 0.31], [0.69, 7.95, 7.07], [5.5, 7.82, 4.52], [10.45, 9.71, 1.37], [8.36, 1.33, 7.81], [5.08, 5.1, 3.2], [8.66, 8.73, 4.2], [3.17, 2.51, 2.11], [6.62, 7.79, 9.83], [2.94, 6.34, 8.36], [9.31, 6.58, 5.49], [3.03, 7.63, 5.82], [6.66, 5.72, 6.09], [6.64, 10.68, 6.25], [10.27, 1.17, 3.63], [8.27, 2.46, 10.05], [8.63, 6.44, 8.46], [0.62, 2.31, 0.83], [2.62, 5.35, 3.14], [6.88, 10.61, 3.43], [7.1, 8.29, 7.16], [6.96, 5.35, 0.5], [10.66, 4.98, 1.72], [5.93, 3.39, 5.99], [3.99, 8.6, 10.26], [3.59, 5.06, 5.77], [2.99, 3.12, 7.44], [1.51, 7.55, 1.14], [0.52, 6.59, 9.74]]}}, "density": {"method": "The volume that VASP's r²SCAN+rVV10 gave after the learned potential's quench.", "known_error": "It was 4% from the measured density (root mean square) in 45 oxide glasses and dense films.", "g_per_cm3": 7.58}, "thermal_conductivity": {"method": "Calculated by the harmonic theory of Allen and Feldman, in r²SCAN+rVV10 without spin, by our plane-wave PAW DFT code. That relaxed the cell's atoms again at its volume, to 0.003 eV/Å, and found its force constants by perturbation theory, at 500 eV and Γ. They were interpolated to 4×4×4 wavevectors, with the long-ranged forces of the Born charges. A mode's diffusivity sums its couplings to the others by the heat flux, and we gave that sum's delta function a Gaussian's standard deviation of 1.3 meV, which is four spacings of the lower half of the modes. The modes have Bose–Einstein statistics, and the structure is frozen at every temperature. Anharmonicity, the long free paths of sound waves, any electrons' heat and a film's interfaces are left out.", "known_error": "It usually reads low, and it failed its check on films. For about 55 bulk oxide glasses at room temperature, it gave a median 0.8 of the measured value, and 0.65 to 1.1 for eight in ten. About a quarter of those were measured as diffusivities, which we multiplied by our own heat capacities. For 19 oxide and nitride films the median was 0.8 too, but that range was 0.5 to 1.6, and it predicted the changes between one laboratory's films no better than assuming none. In–Zn and In–Ga–Zn oxides read 0.45 to 0.75, and no oxide of Hf or Zr could be checked. Other temperatures are nearly unchecked, and the cold values can be much lower still, as Si₃N₄'s was at 100 K.", "at_300_k_w_per_m_k": 0.78, "along_x_y_and_z_at_300_k_w_per_m_k": [0.77, 0.755, 0.813], "by_temperature_w_per_m_k": {"100 K": 0.338, "150 K": 0.484, "200 K": 0.608, "250 K": 0.706, "300 K": 0.78, "400 K": 0.876, "500 K": 0.932, "600 K": 0.966}}, "dielectric_response": {"method": "Perturbation theory in r²SCAN+rVV10 by our DFT code, on a shifted 2×2×2 mesh, with the ions' part from the harmonic modes at Γ. One soft mode can dominate that part in a cell.", "known_error": "These weren't themselves checked against measurements. In 356 oxide cells both constants were a median 2% above those of a method in VASP, whose static constant erred by about 25% against measured oxides. That one was 1.6 to 1.8 times too high for five of nine films with much La or Zr, and only 0.4 to 0.6 of the four highest measured constants, those of Nb₂O₅, SrTa₂O₆, LaLuO₃ and a bismuth borate.", "electronic_dielectric_constant": 5.03, "static_dielectric_constant": 18.9, "mean_born_charges_e": {"Al": 2.85, "Hf": 4.73, "N": -2.99, "O": -2.51}}, "run_times": ["r²SCAN+rVV10 relaxation, perturbation theory with a field and Allen–Feldman sums in our DFT code (102 atoms): 704 s on 16 vCPUs (AMD EPYC)."]}